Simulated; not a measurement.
{"formula": "AgCoS2", "space_group": "R-3m", "property": "electric field gradients and quadrupole couplings", "method": {"name": "r²SCAN", "program": "dft", "known_error": "In our tests on 74 crystals, 83 quadrupole couplings of various elements lay typically 10% from the measured ones, and within 25% four times in five, though small ones can be far off."}, "notes": ["The gradients are for atoms at rest. Vzz is the tensor's principal value of largest size. A coupling is the size of eQVzz/h, for the isotope's tabulated quadrupole moment Q (Stone, IAEA, INDC(NDS)-0833, 2021).", "The remaining notes are on the crystal's structure and ground state.", "r²SCAN puts Cu's and Ag's filled d levels too high, so such a compound's gap is typically 0.6 to 1.1 eV too narrow, and can close."], "structure": {"cell": {"a": 3.349, "c": 21.201}, "sites": [["Ag", "3a", 0, 0, 0], ["Co", "3b", 0, 0, 0.5], ["S", "6c", 0, 0, 0.1125]], "relaxed_in": "r²SCAN", "starting_structure": "a guess, made by putting other elements into a known structure and scaling its cell"}, "values": {"sites": {"Ag": {"Vzz_1e21_V_per_m2": -20.3, "asymmetry": 0.0}, "Co": {"Vzz_1e21_V_per_m2": 3.51, "asymmetry": 0.0, "Vzz_axis": "along c", "isotope": "59Co", "quadrupole_coupling_size_MHz": 35.6, "highest_NQR_line_MHz": 7.63}, "S": {"Vzz_1e21_V_per_m2": 3.16, "asymmetry": 0.0, "isotope": "33S", "quadrupole_coupling_size_MHz": 5.3, "highest_NQR_line_MHz": 2.65}}}, "ground_state": {"method": "r²SCAN", "program": "dft", "energy_above_hull_meV_per_atom": 0, "magnetic_order": "none"}, "notes_on_the_results": {"notes": ["By Löwdin's projections, Co's d orbitals hold 7.75 electrons, and dxy + dx²−y² − (dxz + dyz)/2 − dz² is +0.05, with z along the axis of Vzz. These counts move charge from anions to cations, so they compare only between sites with like neighbours, and to about 0.03 electron. A positive imbalance makes Vzz more positive, but uneven p orbitals, which aren't counted, often outweigh it.", "The remaining notes are on the crystal's structure and ground state.", "The crystal's relaxation began in space group P2_1/m with 8 atoms in the primitive cell, and ended within 0.03 Å of the higher symmetry of space group R-3m."]}, "run_times": {"this_property": ["r²SCAN single point with electric field gradients (4 atoms, 722 k-points): 8 s on 4 vCPUs (Intel Xeon).", "r²SCAN single point (4 atoms, 722 k-points): 9 s on 4 vCPUs (Intel Xeon).", "Together these used 68 vCPU-seconds."]}}